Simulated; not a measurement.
{"formula": "CuGaS2", "space_group": "I-42d", "property": "the electronic and static permittivities, Born charges and optical vibrations at Γ", "method": {"name": "the dielectric response, starting from the crystal as relaxed in HSEsol", "program": "our DFT code", "run_in": "HSEsol", "by_quantity": ["birefringence: HSEsol, of the electrons alone, at long wavelengths; in size", "refractive index: HSEsol, of the electrons alone, at long wavelengths"], "in_general": "Perturbation theory gives the electronic permittivity and, except in most magnets, the Born charges. Where it can't take the ground state's functional, another stands in. Harmonic vibrations give the ions' part. Against measurements, r²SCAN's electronic permittivity was typically 5% off (HSE06's 2%), at worst 31% high or 66% low, and the top frequency 3%. Across 120 crystals, r²SCAN's static permittivity was typically 4% off below 20, and 21% above. Our DFT code gives the electrons' response and force constants. A repeat uses VASP. Our own scripts take slopes where runs give only forces or Berry phases, impose symmetry and sum rules, find the modes, and apply Gonze and Lee's formulas.", "caveats": ["Our DFT code calculated the response to a field and the vibrations at Γ by perturbation theory in HSEsol, for the relaxed crystal. The force constants come from a coarser k-mesh than usual, and are corrected by the change that r²SCAN shows between the two. The field's k-mesh was a little too coarse. So the response is corrected by two thirds of the change that r²SCAN shows from that mesh to a converged one, since HSE06's electronic permittivity changed by about that share in our tests."]}, "values": {"electronic_permittivity": 6.49, "static_permittivity": 8.7, "refractive_index": 2.547, "birefringence": 0.003, "lowest_optical_vibration_at_Γ_in_cm⁻¹": 84, "highest_vibration_at_Γ_without_the_longitudinal_shift_in_cm⁻¹": 376, "highest_vibration_at_Γ_with_the_longitudinal_shift_in_cm⁻¹": 406}, "structure": {"cell": {"a": 5.297, "c": 10.439}, "sites": [["Cu", "4a", 0, 0, 0], ["Ga", "4b", 0, 0, 0.5], ["S", "8d", 0.2526, 0.25, 0.125]], "relaxed_in": "HSEsol", "starting_structure": "a measured one from the Crystallography Open Database"}, "notes_on_the_results": {"notes": ["Our DFT code calculated the response to a field and the vibrations at Γ by perturbation theory in HSEsol, for the relaxed crystal. The force constants come from a coarser k-mesh than usual, and are corrected by the change that r²SCAN shows between the two. The field's k-mesh was a little too coarse. So the response is corrected by two thirds of the change that r²SCAN shows from that mesh to a converged one, since HSE06's electronic permittivity changed by about that share in our tests. Uncorrected, its mean is 6.30.", "Electronic permittivity ε∞, with the ions held: 6.49 in the plane of a and b and 6.48 along c, with a mean of 6.49. Well below the gap and above the vibrations, the mean gives a refractive index of 2.547, and the birefringence is 0.003, with the lower index for a field along c.", "Born charges in e, as means over directions: Cu +0.70, Ga +2.73, S −1.71 (principal values −2.47, −1.52 and −1.15).", "Static permittivity, with the ions free and the cell held: 8.44 in the plane of a and b and 9.12 along c, with a mean of 8.67. Of the 2.18 that the ions add to the mean, 0.71 comes from the vibration at 341 cm⁻¹ (kinetic energy 66% S and 33% Ga), 0.48 from that at 264 cm⁻¹ (74% S and 17% Cu) and 0.40 from that at 275 cm⁻¹ (79% S and 16% Cu). The lowest vibration that adds 0.1 or more is at 104 cm⁻¹ (51% Cu, 38% Ga and 11% S), and adds 0.10. The polar vibrations' mean frequency, weighted by what each adds and taken over inverse squares, is 262 cm⁻¹.", "Optical vibrations at Γ, without the longitudinal shift, in cm⁻¹: 84* (×2), 104*, 108, 124* (×2), 175* (×2), 207, 264*, 275* (×2), 298, 321, 341* (×2), 366, 368, 371* (×2), 376*. Those marked * are infrared-active. The lowest one's kinetic energy is 74% Cu and 16% S, and the highest one's 82% S and 17% Ga. With the field that a long polar wave brings, the highest frequency in any direction is 406 cm⁻¹, and that vibration's kinetic energy is 76% S and 24% Ga."]}, "run_times": {"this_calculation": ["Our DFT code, HSEsol DFPT Γ-point phonons with their ground state (8 atoms, 32 k-points): 5.6 min on 16 vCPUs (Intel Xeon).", "Our DFT code, r²SCAN DFPT Γ-point phonons with their ground state (8 atoms, 32 k-points): 1.7 min on 4 vCPUs (Intel Xeon).", "Our DFT code, r²SCAN DFPT Γ-point phonons with their ground state (8 atoms, 147 k-points): 2.1 min on 16 vCPUs (Intel Xeon).", "Our DFT code, HSEsol single point (8 atoms, 75 k-points): 24 s on 16 vCPUs (Intel Xeon).", "Our DFT code, HSEsol DFPT permittivity and Born charges with their ground state (8 atoms, 75 k-points): 8.9 min on 16 vCPUs (Intel Xeon).", "Our DFT code, r²SCAN DFPT permittivity and Born charges with their ground state (8 atoms, 75 k-points): 2.5 min on 4 vCPUs (Intel Xeon).", "Our DFT code, r²SCAN DFPT permittivity and Born charges with their ground state (8 atoms, 147 k-points, 960-point k-mesh for the field's response in a reduced basis): 4.6 min on 16 vCPUs (Intel Xeon).", "Together these used 6.0 vCPU-hours."]}}